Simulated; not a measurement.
{"formula": "Sc5Hf5Sn6", "space_group": "Amm2", "property": "Bader charges", "method": {"name": "r²SCAN, with Bader's analysis of the density", "program": "our DFT code", "known_error": "In our tests on over 100 crystals, our DFT code's and VASP's mean charges of an element differed by 0.01 e in the median, and by about 0.3 e at most, in perchlorates, where our DFT code's match a calculation with all the electrons."}, "notes": ["Sites are numbered by element in the order of the structure's list, and are given only where an element's atoms differ by 0.05 e or more.", "A Bader charge is not an oxidation state: in a salt it's usually smaller, and in an alloy it also counts how the atoms share the space.", "Our own script averages the atoms' charges, and gives any maximum of the density on a bond between two like atoms of a non-metal or metalloid to those atoms.", "Electrons between the atoms, as in an electride, count as an atom's unless the density has a maximum there.", "The values leave out spin–orbit coupling."], "caution": "The crystal's structure or ground state is in some doubt; see the notes after the results.", "values": {"mean_charges_e": {"Sc": 1.35, "Hf": 0.97, "Sn": -1.93}, "charges_of_unlike_sites_e": {"Sc1": 1.43, "Sc2": 1.33}, "mean_basin_volumes_Å3": {"Sc": 12.2, "Hf": 20.5, "Sn": 32.0}}, "structure": {"cell": {"a": 5.821, "b": 14.499, "c": 8.414}, "sites": [["Sc", "2a", 0, 0, 0], ["Sc", "8f", 0.2508, 0.1673, 0.2611], ["Hf", "2b", 0.5, 0, 0.5237], ["Hf", "4d", 0, 0.1191, 0.6388], ["Hf", "4e", 0.5, 0.1193, 0.8765], ["Sn", "2a", 0, 0, 0.3659], ["Sn", "2b", 0.5, 0, 0.1514], ["Sn", "4d", 0, 0.1955, 0.9569], ["Sn", "4e", 0.5, 0.1969, 0.5627]], "relaxed_in": "r²SCAN", "starting_structure": "a calculated one from the Alexandria database"}, "ground_state": {"method": "r²SCAN", "program": "our DFT code", "energy_above_hull_meV_per_atom": 29, "magnetic_order": "antiferromagnetic", "kind_of_order_is_decided_in_this_method": false}, "notes_on_the_results": {"notes": ["The remaining notes are on the crystal's structure and ground state.", "The magnetic order is undecided, since the lowest states are too close to rank with confidence. DFT often gives a metal weak moments that the real one lacks, so this one's may not be real."]}, "run_times": {"this_property": ["Our DFT code, r²SCAN single point with Bader charges (16 atoms, 240 k-points, spin-polarised): 2.1 min on 16 vCPUs (AMD EPYC)."]}}